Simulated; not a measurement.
{"formula": "BAs", "crystal": "BAs", "space_group": "F-43m", "property": "how much a point defect lowers the lattice thermal conductivity", "of": {"defect": "Mo on B's site", "site": "4a (0, 0, 0)", "charge": -1, "unpaired_electrons": 0, "guest's_distance_from_that_site_in_r²SCAN_Å": 0.0, "masses_amu": {"Mo": 96.0, "B": 10.8}, "1e20_per_cm3_as_percent_of_the_atoms": 0.14}, "series": ["Defects on B's site in BAs, at a charge of −1, as scatterers of heat", "Mo on B's site in BAs, at each charge, as a scatterer of heat", "Mo on B's site in different crystals, at a charge of −1, as a scatterer of heat"], "method": {"programs": "VASP 6.6.1 for the forces, phono3py 4.13 for three-phonon scattering and the Boltzmann equation, FourPhonon 1.3 for four-phonon scattering, and our own scripts for the sum over the three lowest branches, isotope scattering (by Tamura's formula), relaxations, force constants and T-matrix", "steps": ["The defect's spin and starting structure were taken from a separate search of ours in VASP, among several structures. By that search's energies in r²SCAN, set against HSE06's band edges, this is its stable charge for Fermi levels from 1.29 to 1.83 eV above the valence-band top, in a gap of 1.83 eV.", "It was relaxed in r²SCAN in supercells of 64 and 216 sites, and from r²SCAN's structure in HSE06 and in PBEsol in 64, each at that method's own lattice constants, in a uniform background charge. Since one k-point can distort a defect in the small supercell, r²SCAN relaxed it there with 4 symmetric ones, and the force that one alone then leaves was taken out of the other two methods' relaxations. Its distances and stretching constants are given for the large supercell in r²SCAN, and for the small one in the other two.", "In each of those, force constants were calculated for the guest and its first neighbours, and for any far-moved or spin-bearing atoms and their neighbours, by moves of ±0.02 Å, with symmetry used for equivalent atoms. In r²SCAN's small supercell that was done for the nearest 17 atoms, out to about the second neighbours, and every method takes the outer ones' part from there. HSE06 and PBEsol take the change from the small supercell to the large one from r²SCAN. Further out, to about 9 Å, the change in the force constants comes from the defect's strain and the pure crystal's third-order constants.", "Each phonon's rate of scattering is the T-matrix's, which holds to all orders for one defect in an endless crystal (after Mingo and others, 2010). It's averaged over the defect's orientations, multiplied by the concentration, and added to the phonon's other rates. A rate that is given for a frequency is a weighted mean over the phonons within about 12% of it, each scaled to it as the fourth power (or within about 20% and as the square, for the pure crystal's). So near a sharp resonance it can be far from the rate at that very frequency. Mass and bonds interfere, so their separate parts don't add up to the whole. A resonance here is a frequency at which one scattering channel's phase shift rises through an odd multiple of π/2, where that channel scatters as strongly as it can. It may be sharp or very broad, and is counted only if the shift goes on by at least 0.1π before it falls back. The shifts are found with the crystal's spectrum smoothed over about 0.2% of its highest frequency, so a resonance that needs a sharper feature of that spectrum, such as a flat band's edge, isn't counted. In 200 tests on coarser grids of frequencies and wavevectors, 96% gave the same result within 3%. In the others the lowest resonance moved by up to 60%, or was found on only one grid.", "The pure crystal was relaxed in each method, at 0 K and with no thermal expansion. HSE06's was relaxed in r²SCAN with the hybrid's change in the forces and stress added, as found in a supercell of 64 atoms.", "Its harmonic force constants come from moving each atom by ±0.02 Å, in r²SCAN in a supercell of 216 atoms. HSE06's and PBEsol's are those, plus the method's own difference from r²SCAN in 64 atoms. Each supercell has one k-point, away from Γ, and a cutoff of 420 eV. The dipoles' long-range part has VASP's Born charges in PBEsol, and the electronic permittivity in r²SCAN from our DFT code.", "Its third- and fourth-order constants were fitted to the forces in small, randomly shaken supercells, in r²SCAN and in PBEsol. HSE06 has no fit of its own. It takes r²SCAN's, with the third order multiplied by 1.04, the ratio of the two methods' cubic forces in one shaken supercell.", "The conductivity is the lattice's alone, with three-phonon, four-phonon and natural isotope scattering, and is a mean over directions unless one is named. Relaxation times were summed over a mesh of 29,791 wavevectors, except in the three lowest branches, which our own script summed over 6,000 distinct ones that crowd towards Γ. There the three- and four-phonon rates are interpolated, with the three-phonon ones near Γ calculated on meshes two and four times as fine. For longer waves than were calculated, both are taken to fall as the square of the frequency. What the full solution of the Boltzmann equation adds to the relaxation times' result was taken from a mesh of 9,261 wavevectors, and the tunnelling between branches was added."], "known_error": "This method missed our pass mark against measurements at 300 K. For 11 impurities that give few free carriers, r²SCAN's added thermal resistivity is typically off by a factor of 1.6, either way, where the mark was 1.5. The worst three are off by 2.5 to 3, and the conductivity itself typically by 22%. Of 21 pairs of their samples that differ clearly, 15 are in the right order. A twelfth impurity gave no result. It's much worse for dopants that give free carriers. For five in Si, 3C-SiC and GaN, the measured added resistivity is typically four times r²SCAN's, and can be far more, probably because the carriers' own scattering is left out. So these values aren't those of a crystal with that many free carriers. The change in the force constants is cut off beyond the nearest atoms, in every method alike. Against r²SCAN's own forces for a frozen sound wave, on ten dopants, that put the bonds' part of the scattering off by about 10% in the middle of the acoustic band, and by a typical factor of 1.5 (2.7 at worst) at the lowest frequencies tested, either way. Against published calculations of 12 defects, r²SCAN's added resistivity is within 40% for nine. For three shallow dopants it's about two to four times smaller than theirs, which we haven't explained."}, "results": {"r²SCAN": {"mean_conductivity_at_300_K_without_free_carriers_W_per_m_K": {"pure": 1450, "1e17 per cm³": 1400, "1e18 per cm³": 1140, "1e19 per cm³": 480, "1e20 per cm³": 122, "1e21 per cm³": 36.2}, "defects_per_cm3_that_lower_it_by": {"a tenth": 3.9e+17, "half": 4.3e+18}, "with_1e20_defects_per_cm3": {"fall_at_300_K_percent": 92, "added_thermal_resistivity_at_300_K_m_K_per_kW": 7.5, "conductivity_at_300_K_with_part_of_the_scattering_W_per_m_K": {"the change of mass alone": 163, "the change of the bonds alone": 154}, "other_conductivities_W_per_m_K": {"at 200 K": {"pure": 2620, "with_defects": 158}, "at 400 K": {"pure": 882, "with_defects": 104}, "at 600 K": {"pure": 435, "with_defects": 84.5}, "with boundaries that limit free paths to 20 nm, at 300 K": {"pure": 24.7, "with_defects": 17.3}, "with boundaries that limit free paths to 100 nm, at 300 K": {"pure": 111, "with_defects": 42.1}, "with boundaries that limit free paths to 1000 nm, at 300 K": {"pure": 617, "with_defects": 75.3}}, "below_which_half_of_the_heat_is_carried_by_relaxation_times_at_300_K": {"frequency_THz": {"pure": 5.7}, "free_path_nm": {"pure": 870}}, "mean_scattering_rates_of_phonons_at_300_K_per_ns": {"1.5 THz": {"by_the_defects": 0.8, "by_their_mass_alone": 0.35, "by_their_bonds_alone": 0.34, "in_the_pure_crystal": 3.8}, "2 THz": {"by_the_defects": 3.6, "by_their_mass_alone": 1.4, "by_their_bonds_alone": 1.1, "in_the_pure_crystal": 7.9}, "3 THz": {"by_the_defects": 190, "by_their_mass_alone": 15, "by_their_bonds_alone": 7.6, "in_the_pure_crystal": 8.1}, "4 THz": {"by_the_defects": 96, "by_their_mass_alone": 94, "by_their_bonds_alone": 130, "in_the_pure_crystal": 4.7}, "6 THz": {"by_the_defects": 80, "by_their_mass_alone": 32, "by_their_bonds_alone": 78, "in_the_pure_crystal": 3.8}, "8 THz": {"by_the_defects": 43, "by_their_mass_alone": 33, "by_their_bonds_alone": 39, "in_the_pure_crystal": 9.2}}}, "lowest_resonance": {"frequency_THz": 3.2}, "the_guest's_neighbours": [{"to": "4 As", "distance_Å": 2.32, "stretching_constant_eV_per_Å2": 16.9}], "B's_neighbours_in_the_pure_crystal": [{"to": "4 As", "distance_Å": 2.07, "stretching_constant_eV_per_Å2": 8.2}], "principal_stiffnesses_against_moving_that_atom_alone_eV_per_Å2": {"Mo": [27.1, 27.1, 27.1], "B in the pure crystal": [16.8, 16.8, 16.8]}}, "HSE06": {"mean_conductivity_at_300_K_without_free_carriers_W_per_m_K": {"pure": 1620, "1e17 per cm³": 1570, "1e18 per cm³": 1240, "1e19 per cm³": 502, "1e20 per cm³": 126, "1e21 per cm³": 36.5}, "defects_per_cm3_that_lower_it_by": {"a tenth": 3.5e+17, "half": 3.8e+18}, "with_1e20_defects_per_cm3": {"fall_at_300_K_percent": 92, "added_thermal_resistivity_at_300_K_m_K_per_kW": 7.3, "conductivity_at_300_K_with_part_of_the_scattering_W_per_m_K": {"the change of mass alone": 176, "the change of the bonds alone": 157}, "other_conductivities_W_per_m_K": {"at 200 K": {"pure": 2810, "with_defects": 164}, "at 400 K": {"pure": 1010, "with_defects": 108}, "at 600 K": {"pure": 505, "with_defects": 87.9}, "with boundaries that limit free paths to 20 nm, at 300 K": {"pure": 25.3, "with_defects": 17.6}, "with boundaries that limit free paths to 100 nm, at 300 K": {"pure": 114, "with_defects": 42.9}, "with boundaries that limit free paths to 1000 nm, at 300 K": {"pure": 657, "with_defects": 76.8}}, "below_which_half_of_the_heat_is_carried_by_relaxation_times_at_300_K": {"frequency_THz": {"pure": 5.8}, "free_path_nm": {"pure": 960}}, "mean_scattering_rates_of_phonons_at_300_K_per_ns": {"1.5 THz": {"by_the_defects": 0.83, "by_their_mass_alone": 0.33, "by_their_bonds_alone": 0.38, "in_the_pure_crystal": 3.2}, "2 THz": {"by_the_defects": 3.7, "by_their_mass_alone": 1.3, "by_their_bonds_alone": 1.3, "in_the_pure_crystal": 6.8}, "3 THz": {"by_the_defects": 220, "by_their_mass_alone": 14, "by_their_bonds_alone": 8.7, "in_the_pure_crystal": 7.6}, "4 THz": {"by_the_defects": 98, "by_their_mass_alone": 93, "by_their_bonds_alone": 140, "in_the_pure_crystal": 4.7}, "6 THz": {"by_the_defects": 86, "by_their_mass_alone": 32, "by_their_bonds_alone": 84, "in_the_pure_crystal": 3.5}, "8 THz": {"by_the_defects": 43, "by_their_mass_alone": 30, "by_their_bonds_alone": 39, "in_the_pure_crystal": 8.4}}}, "lowest_resonance": {"frequency_THz": 3.1}, "the_guest's_neighbours": [{"to": "4 As", "distance_Å": 2.31, "stretching_constant_eV_per_Å2": 17.8}], "B's_neighbours_in_the_pure_crystal": [{"to": "4 As", "distance_Å": 2.06, "stretching_constant_eV_per_Å2": 8.9}], "principal_stiffnesses_against_moving_that_atom_alone_eV_per_Å2": {"Mo": [27.1, 27.1, 27.1], "B in the pure crystal": [17.8, 17.8, 17.8]}}, "PBEsol": {"mean_conductivity_at_300_K_without_free_carriers_W_per_m_K": {"pure": 1250, "1e17 per cm³": 1220, "1e18 per cm³": 1020, "1e19 per cm³": 461, "1e20 per cm³": 121, "1e21 per cm³": 35.1}, "defects_per_cm3_that_lower_it_by": {"a tenth": 4.8e+17, "half": 5.3e+18}, "with_1e20_defects_per_cm3": {"fall_at_300_K_percent": 90, "added_thermal_resistivity_at_300_K_m_K_per_kW": 7.4, "conductivity_at_300_K_with_part_of_the_scattering_W_per_m_K": {"the change of mass alone": 170, "the change of the bonds alone": 150}, "other_conductivities_W_per_m_K": {"at 200 K": {"pure": 2250, "with_defects": 158}, "at 400 K": {"pure": 770, "with_defects": 103}, "at 600 K": {"pure": 382, "with_defects": 82.9}, "with boundaries that limit free paths to 20 nm, at 300 K": {"pure": 24.3, "with_defects": 17.0}, "with boundaries that limit free paths to 100 nm, at 300 K": {"pure": 108, "with_defects": 41.5}, "with boundaries that limit free paths to 1000 nm, at 300 K": {"pure": 569, "with_defects": 74.1}}, "below_which_half_of_the_heat_is_carried_by_relaxation_times_at_300_K": {"frequency_THz": {"pure": 5.4}, "free_path_nm": {"pure": 840}}, "mean_scattering_rates_of_phonons_at_300_K_per_ns": {"1.5 THz": {"by_the_defects": 1.0, "by_their_mass_alone": 0.4, "by_their_bonds_alone": 0.44, "in_the_pure_crystal": 3.5}, "2 THz": {"by_the_defects": 5.4, "by_their_mass_alone": 1.6, "by_their_bonds_alone": 1.5, "in_the_pure_crystal": 7.3}, "3 THz": {"by_the_defects": 250, "by_their_mass_alone": 20, "by_their_bonds_alone": 13, "in_the_pure_crystal": 6.9}, "4 THz": {"by_the_defects": 110, "by_their_mass_alone": 82, "by_their_bonds_alone": 150, "in_the_pure_crystal": 4.9}, "6 THz": {"by_the_defects": 69, "by_their_mass_alone": 26, "by_their_bonds_alone": 65, "in_the_pure_crystal": 4.0}, "8 THz": {"by_the_defects": 39, "by_their_mass_alone": 26, "by_their_bonds_alone": 37, "in_the_pure_crystal": 11}}}, "lowest_resonance": {"frequency_THz": 2.9}, "the_guest's_neighbours": [{"to": "4 As", "distance_Å": 2.31, "stretching_constant_eV_per_Å2": 17.2}], "B's_neighbours_in_the_pure_crystal": [{"to": "4 As", "distance_Å": 2.07, "stretching_constant_eV_per_Å2": 8.4}], "principal_stiffnesses_against_moving_that_atom_alone_eV_per_Å2": {"Mo": [25.6, 25.6, 25.6], "B in the pure crystal": [16.6, 16.6, 16.6]}}}, "agreement": "At 300 K, 1e20 of these defects per cm³ lower the mean conductivity by 92% in r²SCAN, 92% in HSE06 and 90% in PBEsol. So the methods agree closely on the added resistivity, whose largest value is 1.02 times the smallest. Beside that of the B that it replaces, the guest's mean stiffness is 61% higher in r²SCAN, 52% higher in HSE06 and 54% higher in PBEsol. In every method the changes of mass and of the bonds scatter about equally. The lowest resonance is at 3.2 THz in r²SCAN, 3.1 THz in HSE06 and 2.9 THz in PBEsol.", "structure": {"host": {"cell_in_Å": {"r²SCAN": {"a": 4.787}, "HSE06": {"a": 4.768}, "PBEsol": {"a": 4.778}}, "sites_in_r²SCAN": [["B", "4a", 0.0, 0.0, 0.0], ["As", "4c", 0.25, 0.25, 0.25]], "starting_structure": "a measured one from the Crystallography Open Database"}, "the_guest's_place_in_r²SCAN_as_fractions_of_the_cell": [0.0, 0.0, 0.0], "nearby_atoms_in_r²SCAN_in_Å_from_the_guest_with_x_along_a_and_y_in_the_plane_of_a_and_b": [["Mo", 0.0, 0.0, 0.0], ["As", 1.34, 1.34, 1.34], ["As", -1.34, -1.34, 1.34], ["As", -1.34, 1.34, -1.34], ["As", 1.34, -1.34, -1.34], ["B", 2.45, 2.45, 0.01], ["B", -2.45, -2.45, 0.01], ["B", -2.45, 0.01, -2.45], ["B", -0.01, 2.45, -2.45], ["B", 2.45, 0.01, 2.45], ["B", -0.01, -2.45, 2.45], ["B", 2.45, -2.45, -0.01], ["B", 0.01, -2.45, -2.45], ["B", 2.45, -0.01, -2.45], ["B", -2.45, 2.45, -0.01], ["B", -2.45, -0.01, 2.45], ["B", 0.01, 2.45, 2.45]]}, "notes": {"on all the methods": ["These values are for this defect alone, spread at random, with no clusters or precipitates. The higher concentrations may be far more than the crystal can dissolve.", "A charged defect comes with free carriers or with other defects that balance its charge, and their own scattering is left out, as is any heat that carriers conduct. For a shallow dopant, the free carriers can scatter more than the dopant does.", "Spin–orbit coupling is left out.", "In r²SCAN, the added resistivity at 1e20 per cm³ changes by 4.7% without the finest mesh of wavevectors, by relaxation times, and by 4.5% if the second neighbours' own force constants come from the strain alone.", "In the small supercell, one k-point leaves a force of up to 0.14 eV/Å in r²SCAN on the structure that was relaxed with several. So the defect feels its periodic images strongly there, and the other methods' differences from r²SCAN are less sure.", "The pure crystal's own force constants and scattering rates were calculated once beforehand, in 80 core-hours, which the runs below leave out.", "VASP prints its BRMIX warning once in a charged cell's first, rough run, since that starts from neutral atoms' density. That one is harmless."], "on r²SCAN": ["Left free, it lost some of the symmetry of r²SCAN's structure in the small supercell, but gained only 1 meV by that. The single k-point lacks that symmetry too and is the likely cause, so it was relaxed again with the symmetry held, and that is the structure used."]}, "run_times": ["r²SCAN relaxation in VASP, 3 runs (64 to 216 atoms): 216 to 705 s each on 32 vCPUs (AMD EPYC, Intel Xeon).", "r²SCAN relaxation in VASP (64 atoms): 32 s on 16 vCPUs (Intel Xeon).", "r²SCAN force constants in VASP (64 atoms): 628 s on 16 vCPUs (Intel Xeon).", "the change in the force constants, and the supercell's stability, 4 runs: 1 to 2 s each on 4 vCPUs (AMD EPYC, Intel Xeon).", "r²SCAN force constants in VASP (216 atoms): 1,691 s on 32 vCPUs (AMD EPYC).", "the change in the force constants, matched between the supercells, 3 runs: 1 s each on 4 vCPUs (Intel Xeon).", "the T-matrix, and the Boltzmann equation in phono3py, 3 runs: 281 to 407 s each on 16 vCPUs (AMD EPYC, Intel Xeon).", "the scattering's phase shifts, for any resonances, 3 runs: 86 to 113 s each on 16 vCPUs (AMD EPYC, Intel Xeon).", "HSE06 relaxation in VASP (64 atoms): 220 s on 16 vCPUs (AMD EPYC).", "HSE06 force constants in VASP (64 atoms): 869 s on 16 vCPUs (Intel Xeon).", "PBEsol relaxation in VASP (64 atoms): 50 s on 16 vCPUs (AMD EPYC).", "PBEsol force constants in VASP (64 atoms): 130 s on 16 vCPUs (Intel Xeon)."]}